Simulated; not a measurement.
{"formula": "NpCo2GeC", "space_group": "Cmcm", "property": "Mössbauer parameters", "of": {"nucleus": "237Np"}, "method": {"name": "r²SCAN", "program": "dft", "known_error": "In our tests its isomer shifts missed 6 measured ones by 6 mm/s on average, of a range of 92."}, "notes": ["The parameters are for atoms at rest. They are calculated with harder PAW data than usual. Velocities are for the γ ray of 59.54 keV. The coupling is eQVzz, for the ground level's tabulated quadrupole moment Q of +3886 mb (Stone, IAEA, INDC(NDS)-0833, 2021).", "The isomer shift is against NpAl₂, from the density at the nucleus by a straight line that is fitted to the measured shifts of 6 sites. So few sites, of which only one is in a metal, make the known error itself unsure. The one of Np(VI) was missed by 16 mm/s when it was left out of the fit. We haven't compared this nucleus's calculated couplings with measured ones.", "Spin–orbit coupling is left out, which can move the gradients at and beside Np. In our tests it moved some heavy elements' by next to nothing, and Bi's in Bi₂Se₃ by over half.", "The gradients are those of the magnetic state, whose order, uneven filling of the orbitals or slight distortion can give a site a gradient or an asymmetry that the structure's symmetry forbids.", "The remaining notes are on the crystal's structure and ground state.", "r²SCAN puts the magnetic metals Cr, Fe and Co too low in energy beside many of their compounds, so one that has been made can seem unstable, most of all where that element is among its competing phases.", "A partly filled 5f shell has several states in r²SCAN, and a calculation can end in one that is up to 0.1 eV per atom above the lowest, with another gap and another ranking of the magnetic orders. In our tests, r²SCAN's volumes for metals with moments on uranium, plutonium or americium ran from 6% too small to 15% too large.", "The ground state's moments on neptunium are the spins alone, without the orbital moments that spin–orbit coupling brings. The real moments on neptunium, and their order, may be quite different, and in many such metals they vanish.", "DFT can miss strong correlation in the 5f bands of neptunium, so the real states at the Fermi level may be quite different.", "r²SCAN can give a metal moments that are too large, or that the real one lacks, and can choose the wrong order."], "caution": "The crystal's structure or ground state is in some doubt; see the notes after the results.", "structure": {"cell": {"a": 3.791, "b": 10.695, "c": 6.795}, "sites": [["Np", "4c", 0, 0.4497, 0.25], ["Co", "8f", 0, 0.161, 0.0545], ["Ge", "4c", 0, 0.727, 0.25], ["C", "4a", 0, 0, 0]], "relaxed_in": "r²SCAN", "starting_structure": "a calculated one from the Alexandria database"}, "values": {"sites": {"Np": {"isomer_shift_mm_per_s": 7, "quadrupole_coupling_mm_per_s": null}}}, "ground_state": {"method": "r²SCAN", "program": "dft", "energy_above_hull_meV_per_atom": 3, "magnetic_order": "ferromagnetic", "kind_of_order_is_decided_in_this_method": false}, "notes_on_the_results": {"notes": ["At Np the calculation gives a quadrupole coupling eQVzz of −38.96 mm/s, from Vzz = −19.9 along a and η = 0.33, with Vzz in 10²¹ V/m².", "No quadrupole coupling is given as a value, since the f shell may be partly filled, and this calculation can't be relied on for which of its orbitals are filled.", "No hyperfine field is given, since at Np it usually comes mostly from the 5f electrons' orbital moment, which needs spin–orbit coupling.", "The remaining notes are on the crystal's structure and ground state.", "The magnetic order is undecided, since the lowest states are too close to rank with confidence.", "The magnetic order is in doubt, since the runs that ranked the orders may have filled the orbitals differently."]}, "run_times": {"this_property": ["r²SCAN single point with electric field gradients, 2 runs (10 atoms, spin-polarised, 800 eV cutoff): 2.9 min (1,344 k-points) and 9.0 min (2,916 k-points) on 16 vCPUs (Intel Xeon)."]}}